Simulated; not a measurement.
{"formula": "YTaO4", "space_group": "P2/c", "property": "a calculation that gave no result", "of": {"calculation": "a search for hops in a learned potential", "settings": {"ion": "O", "by": "vacancy"}}, "method": {"name": "a search for hops in a learned potential, for the crystal as relaxed in r²SCAN", "program": "UPET 0.3.1, and the DFT code"}, "notes": ["The remaining notes are on the crystal's structure and ground state.", "In a wide-gap oxide of Ti, V, Nb, Ta, Mo or W, the gap in r²SCAN is typically 0 to 15% below the measured edge of absorption, by our tests."], "structure": {"cell": {"a": 5.115, "b": 5.459, "c": 5.305, "beta": 96.47}, "sites": [["Y", "2e", 0, 0.2339, 0.25], ["Ta", "2f", 0.5, 0.6947, 0.25], ["O", "4g", 0.2513, 0.0841, 0.5994], ["O", "4g", 0.2683, 0.4367, 0.9925]], "relaxed_in": "r²SCAN", "starting_structure": "a measured one from the Crystallography Open Database"}, "ground_state": {"method": "r²SCAN", "program": "dft", "energy_above_hull_meV_per_atom": 0, "magnetic_order": "none"}, "notes_on_the_results": {"notes": ["No barrier is given for O by vacancies in all three directions, since the search in the learned potential failed to reach the saddle of a hop that may decide the barrier, and a second search, in PET-OMat, gave no sound path either. So DFT had no sound path to calculate. The search ran in the learned potential PET-MAD, in a supercell of 48 atoms that repeats every 8.8 Å, with the crystal's lattice held. The vacancy and its saddles were then relaxed again in a cell of 288 atoms (15.6 Å), whose energies are given. The potential has no notion of charge. The vacancy is lowest at O2. It is 0.31 eV higher at O1. Energies are counted from the vacancy's lowest form. The vacancy's lowest hops are one from O2 to O2, of 2.46 Å, with its saddle at 0.53 eV in the smaller cell; one from O1 to O1, of 3.01 Å, at 0.86 eV (1.22 in the smaller cell); one from O1 to O1, of 2.85 Å in the ac plane, at 1.02 eV (1.28 in the smaller cell); one from O2 to O1, of 2.68 Å, at 1.03 eV (1.46 in the smaller cell); one from O2 to O1, of 2.83 Å, at 1.21 eV (1.53 in the smaller cell). A saddle that is given only for the smaller cell couldn't be followed into the larger. Of 19 candidate hops, 16 were followed to a saddle. As the potential relaxes them, without DFT, the hops that it followed to a saddle cross the crystal in all three directions at 1.84 eV, which fails a check and may be far off. That figure doesn't count as a value. Halfway along, and roughly relaxed by the potential in the smaller cell, one hop whose saddle wasn't reached lies at 3.37 eV. The search broke down there, so that is no result. Its band had its highest image at 23.03 eV when given up, which is no result either. The search was then repeated with PET-OMat as the potential. As the potential relaxes them, without DFT, the hops that it followed to a saddle cross the crystal in all three directions at 1.74 eV, which fails a check and may be far off. That figure doesn't count as a value. Halfway along, and roughly relaxed by the potential in the smaller cell, 2 hops whose saddles weren't reached lie at 0.60 eV and 3.33 eV. The search broke down there, so that is no result. Their bands had their highest images at 15.00 eV and 19.24 eV when given up, which is no result either. Every barrier, place, length and energy here, but the perfect crystal's, comes from structures that the learned potential relaxed and DFT didn't. The potential's own figures are also in doubt, since the top of a hop that may decide the barrier changes from 1.28 to 1.02 eV between supercells of 48 and 288 atoms. Fixed settings of the search for hops, unless a run says otherwise: BFGS relaxes the defect's forms to 0.015 eV/Å or for 150 steps, whichever comes first. A band starts with 5 to 9 images between its ends, and has springs of 1 eV/Å² and the improved tangent. FIRE moves it to 0.3 eV/Å or for 25 steps, and then, with its top image climbing and looser limits for the others, to 0.04 eV/Å or for 80 steps. A band that passes a resting place is split there. A top image that hasn't settled is then moved on its own, by BFGS. A hop is given up if its ends relax to other places, if over 0.12 eV/Å is left on its top image, or if an atom jumps over 2.2 Å between images. In a larger cell BFGS relaxes each form and saddle to 0.01 eV/Å or for 110 steps, with a saddle kept from moving along its band. Any band still running 120 minutes into the search is stopped, and so is any relaxation at 180 minutes. Within one search, any second potential only recalculates the energies, with no atom moved, and its figures aren't given here."]}, "run_times": {"this_calculation": ["The learned potential PET-MAD, relaxations and nudged elastic bands for a vacancy's hops (47 atoms, at least 16 paths, minima and saddles relaxed again with 287 atoms): 14 min on 16 vCPUs (Intel Xeon).", "The learned potential PET-OMat, relaxations and nudged elastic bands for a vacancy's hops (47 atoms, at least 17 paths, minima and saddles relaxed again with 287 atoms): 29 min on 16 vCPUs (AMD EPYC).", "Together these used 12 vCPU-hours."]}}